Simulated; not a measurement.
{"film": "amorphous In–Zn oxide (In:Zn = 1:2)", "defect": "one F in place of an O", "series": "F atoms in place of O in amorphous In–Zn oxide (In:Zn = 1:2), from site to site", "method": "Plane-wave PAW DFT in our DFT code, at the one k-point (¼, ¼, ¼) and at the film's own fixed lattice. r²SCAN found the structures, with the middle of a smooth cutoff at 330 eV in the searches and then at 540 eV. HSE06, DD-PBE0 and HISS are single points at those structures, at 510 eV. DD-PBE0 has 1/ε∞ = 0.249 of exact exchange, by the film's calculated ε∞, and HISS is a double range-separated hybrid. An even number of electrons was relaxed without spin, and then tested for a lower magnetic state in r²SCAN, but not in the hybrids. \"HSE06, relaxed\" is no single point, but has each structure converged again in HSE06. At each charge DFT relaxed starting structures about the site. Where a first round of those gave a form of the wanted sort, with an even number of electrons, a learned potential proposed more. The lowest form of that sort was taken, which needn't be the lowest in the cell. Where hops were searched, it then settled, step by step, into any lower minimum that it reaches with its charge kept, either over less than 0.2 eV or, if that minimum is no hop away, by a way no higher than its lowest hop. The film wasn't annealed about it. At +1 it's the ion F⁻ at the chosen O's site, or within 2.5 Å of it. At −1, r²SCAN searched for a form that traps two further electrons on metals, of which one lies within 4.2 Å of that site or of the ion. Where there is none, or the level (+1/−1) lies over the conduction edge, it's a shallow donor as far as this search shows, and any such trap is at most metastable. Its starts had the ion at or beside its site, so that form and level are for an ion that has had no time to diffuse away. Parting into a neutral vacancy and a distant ion is often lower, and is estimated apart, where both were calculated. That adds the vacancy's formation energy to that of the added ion that is its cell's lowest in r²SCAN, with no interaction or barrier. Charge 0 wasn't searched, since all three traps of one electron that we tested gave it to the band in a larger cell. A formation energy has the Fermi level at the same method's conduction edge, counts F from ½F₂ and O from ½O₂ at rest, and has Kumagai and Oba's correction for a charge's images. A level (q/q′) is the Fermi level at which those charges' lowest forms tie. Unless they say otherwise, levels are counted from the same method's conduction edge in the perfect cell, with its atoms at rest, so a positive one is in the band. The valence edge is that cell's highest filled level, and a level under it means that the holes would rather be in the band. Two charges' forms may lie at different places, and what is calculated from both then includes the energy of that move. The edges are from a 2×2×2 mesh through Γ. Electrons that spread over more than a quarter of the atoms are the band's, and give no value. Atoms' charges and spins, lengths and harmonic wavenumbers are r²SCAN's, the last with all but the defect's own atoms held. A free energy adds the ideal gases, those atoms' modes and an O₂'s spin states, less the chosen O's three modes for each O of the film that those atoms include or replace, and no other change in the film's vibrations or edges. To see whether the glass itself had relaxed, each of r²SCAN's forms was undone and relaxed, which can miss a gain. A form one hop away wasn't, and may include one. It's the end of a hop that was recorded, and others may end lower. In, Ga and Zn count as bonded to O, F or N within 2.65, 2.35 and 2.5 Å, and to Cl within 0.35 more. Two anions are bonded within 2.1 Å, or 2.3 with Cl. A metal's count of O leaves out an added O₂. Its bond to O is broken or made if it passes that length by 0.15 Å on both sides. Coordinates are in Å from the middle of the defect's anions, or from the O that has most of a lone hole, as are a form's distances to the chosen site and to other forms. The film's change leaves out any atom that is added or taken out, with its bonds.", "film's_making": "The film is modelled by 7 cubic, periodic and stoichiometric cells of 156 atoms, with no surface and no hydrogen of their own. A learned potential cooled each from a melt, at 10 K/ps from 1,900 to 700 K, at no pressure. 1 more of this film's cells was dropped for beginning to crystallise. r²SCAN relaxed the cells to zero pressure, though a cube keeps a shear stress of about 1 GPa, and aged them: it put a vacancy (neutral, and +2) or a proton at each O, or a hydride beside each metal atom, relaxed, undid that and relaxed again, and kept any form that was over 0.04 eV lower with no O–O or metal–metal bond. A wider search can still find lower ones. A sputtered or ALD film isn't made so, and its structure may differ.", "known_errors": "At 30 sites of ten such defects in three compositions, r²SCAN's search was repeated with up to twice the starts and other random shakes. Of their 55 forms, 51 kept their energy within 0.05 eV. The other four differed by 0.3 to 0.5 eV (20 to 35% of r²SCAN's mean gap), two each way, so a search can miss a lower form. The two that fell were among the five traps beside F or Cl, so the level (+1/−1) may well be too high, there by 0.15 eV. In cells four times as large, relaxed again in r²SCAN at the lower cutoff and with no new search, 55 formation energies moved by 0.13 eV, and 39 levels by 0.12 (root mean squares; both about 9% of that gap). Those of charged added O, of two holes and of two trapped electrons moved by up to 0.5. At the same structures, 16 r²SCAN levels differed in VASP by 0.04 eV, and 47 formation energies by 0.08 (root mean squares; 3 and 6% of that gap). From each method's conduction edge, 27 two-electron levels of added O, and of N, F or Cl in an O's place, lay on average 0.60 eV higher in r²SCAN than in the RPA with G₀W₀'s edge, and 0.42 higher in HSE06 (20 and 14% of G₀W₀'s gap). DD-PBE0's and HISS's differed from the RPA's by 2 and 4% of it (root mean squares).", "lab_check": "No energy or level of this defect in an amorphous film was compared with a measurement, so those and their trends with composition are unchecked. In crystals, the enthalpies of making ZnF₂ and GaF₃ from their metals' oxides and F₂, with O₂ given off, were compared with measured ones, at 298 K and with r²SCAN's harmonic modes. HSE06's were 2.5% off (0.05 eV for each F; a root mean square), within our bar of 0.2 eV, r²SCAN's and DD-PBE0's 3%, and HISS's 6%. In crystalline In₂O₃ and ZnO, r²SCAN's search found no form that traps further electrons. That agrees with measured films of In₂O₃ and (Mg,Zn)O, in which F is a shallow donor, though most of their F gives no carrier. HSE06's gap of amorphous InGaZnO₄ is 21% under measured ones, and DD-PBE0's and HISS's are 8 to 9% over.", "cell": {"atoms": "In24 Zn48 O84", "side_Å": 12.44, "film's_density_g/cm³": 6.17}, "site": "cell 7, site 140 (InZn2), an O that was chosen at random, apart from its cell's others, though its defect then led to a lower form of the cell", "that_O_in_the_perfect_film": {"its_metals_(and_how_many_O_each_has)": "Zn at 1.87 Å (4 O), Zn at 1.89 Å (4 O), In at 2.13 Å (5 O)", "Bader_charge_e": -1.25, "electron's_potential_energy_over_the_mean_at_O_eV": 0.77, "atoms_within_3.5_Å_of_it_xyz": "O 0.00 0.00 0.00; Zn 1.27 -0.86 -1.08; Zn -0.73 -1.06 1.38; In 1.39 1.02 1.25; Zn -2.65 0.06 -0.67; O 0.48 -0.19 2.69; O -0.05 -1.80 -2.29; O 0.87 2.79 0.34; O 2.46 0.88 -1.43; O -2.69 -0.34 1.25; O -1.99 0.88 -2.28; O 2.98 -0.49 0.91; Zn -0.52 -0.20 -3.16"}, "cell's_gap_eV": {"r²SCAN": 0.83, "HSE06": 1.94, "DD-PBE0": 2.62, "HISS": 2.83, "HSE06, relaxed": 1.99}, "calculated_static_permittivity_in_the_correction": 14.1, "charges": [{"charge": "+1", "starting_structures": "24, of which 1 went to another place or bonding", "it_is": "a fluoride ion", "its_anions": [{"atom": "F", "its_metals_(and_how_many_O_each_has)": "Zn at 1.97 Å (3 O), Zn at 2.01 Å (3 O), In at 2.29 Å (4 O)", "Bader_charge_e": -0.79}], "from_the_chosen_site_Å": 0.14, "film's_change": {"furthest_move": "O by 0.25 Å"}, "atoms_within_3.5_Å_xyz": "F 0.00 0.00 0.00; Zn 1.38 -0.73 -1.20; Zn -0.88 -0.91 1.55; In 1.47 1.17 1.32; O 0.41 -0.01 2.62; O -0.06 -1.63 -2.22; O 0.72 2.69 0.21; Zn -2.83 0.17 -0.75; O -2.71 -0.21 1.17; O 2.40 0.96 -1.51; O 2.89 -0.39 0.81; O -2.03 0.98 -2.30; Zn -0.57 -0.10 -3.21; O -1.34 -2.74 1.63", "its_own_atoms'_wavenumbers_cm⁻¹": [416, 270, 238], "formation_energy_eV": {"r²SCAN": -2.07, "HSE06": -1.93, "DD-PBE0": -1.64, "HISS": -1.68, "HSE06, relaxed": -1.91}, "of_which_the_images'_correction_in_r²SCAN_eV": 0.11, "to_add_for_a_free_energy_eV": {"against": "1 bar of F₂ and 0.2 bar of O₂", "100 °C": -0.06}}, {"charge": "−1", "starting_structures": "40, of which 27 shared their charge with a band, or had no bond to hold it", "it_is": "a fluoride ion, with two electrons trapped near it", "its_anions": [{"atom": "F", "its_metals_(and_how_many_O_each_has)": "Zn at 1.95 Å (3 O), In at 2.19 Å (5 O)", "Bader_charge_e": -0.8}], "trapped_electrons": {"of_the_highest_filled_level": "In with 3 O has 20% (and gains 0.80 e), Zn with 4 O has 9% (and gains 0.15 e)", "closest_of_those_metals": "In–Zn at 2.66 Å, against 2.99 in the perfect film"}, "from_the_chosen_site_Å": 3.42, "film's_change": {"furthest_move": "In by 1.71 Å", "move_over_0.5_Å": "1 In, 2 Zn and 3 O", "bonds_broken": "3 In–O and 4 Zn–O", "bonds_made": "2 In–O and 4 Zn–O"}, "atoms_within_3.5_Å_xyz": "F 0.00 0.00 0.00; Zn -1.21 1.05 1.11; In 0.89 -1.28 1.54; Zn 0.03 2.06 -1.49; O 1.15 0.57 -2.24; Zn 2.40 0.59 -0.76; O -0.96 -2.19 1.05; O 1.57 2.23 -0.06; O -0.28 0.13 2.84; In -0.45 -0.71 -2.79; O 2.81 -0.51 0.76; O -2.80 0.04 1.25; Zn -2.62 -1.69 0.01; O -2.29 -1.29 -1.85; Zn -0.14 -3.19 -0.51; O 0.72 -2.39 -2.08; O -1.47 1.28 -2.68", "its_own_atoms'_wavenumbers_cm⁻¹": [373, 314, 204], "trapped_electrons'_Kohn–Sham_level_from_the_conduction_edge_eV": {"r²SCAN": 0.15, "HSE06": -0.38, "DD-PBE0": -1.01, "HISS": -0.8, "HSE06, relaxed": -0.55}, "formation_energy_eV": {"r²SCAN": 0.12, "HSE06": 0.02, "DD-PBE0": -0.28, "HISS": -0.31, "HSE06, relaxed": -0.04}, "of_which_the_images'_correction_in_r²SCAN_eV": 0.08, "to_add_for_a_free_energy_eV": {"against": "1 bar of F₂ and 0.2 bar of O₂"}}], "between_the_charges'_forms_in_r²SCAN_Å": {"+1 and −1": 3.3}, "levels_from_the_conduction_edge_eV": {"(+1/−1)": {"r²SCAN": 1.09, "HSE06": 0.98, "DD-PBE0": 0.68, "HISS": 0.69, "HSE06, relaxed": 0.93}}, "stablest_of_these_charges_at_the_conduction_edge,_before_any_hop": {"r²SCAN": "+1", "HSE06": "+1", "DD-PBE0": "+1", "HISS": "+1", "HSE06, relaxed": "+1"}, "those_methods_agree_on_it": true, "notes": ["Adding this defect and undoing it lowered the cell by 0.10 eV in r²SCAN, so the search began again from the lower cell, in which the chosen O may have moved, and all values are counted from that.", "At charge −1 the ion lies 3.4 Å from its site, so that form may be better seen as an added ion near a neutral vacancy.", "At charge −1, in r²SCAN, the highest filled level lies over the conduction edge or within 0.3 eV of it, so in a larger cell the band may take its electrons.", "At charge −1, the film doesn't go back once the defect is undone, but in r²SCAN stays 0.82 eV over where it began.", "In r²SCAN, HSE06, DD-PBE0, HISS and relaxed HSE06 it's a shallow donor here, unless the ion can leave its site behind, and this form at −1 is at most metastable."], "note_on_the_runs": "A run of rough relaxations has up to four, with the time of all and the steps of the longest.", "run_times": ["rough r²SCAN relaxations of a search, in our DFT code, 66 runs (156 atoms): 49 to 2,569 s each on 4 vCPUs (AMD EPYC, Intel Xeon).", "relaxations with a learned potential, and not DFT, 2 runs (156 atoms): 7 s each on one shared H100.", "r²SCAN relaxation and single point, in our DFT code, 7 runs (156 atoms): 145 to 433 s each on 8 vCPUs (AMD EPYC, Intel Xeon).", "single points in HSE06, DD-PBE0, HISS, with the search for lower states, in our DFT code, 5 runs (156 atoms): 36 to 58 s each on one H100.", "HSE06 relaxation and single point, in our DFT code, 5 runs (156 atoms): 19 to 31 s each on one H100.", "r²SCAN force constants by finite differences, in our DFT code, 6 runs (156 atoms): 158 to 357 s each on 8 vCPUs (AMD EPYC, Intel Xeon).", "the molecule F₂ in each method, with its modes, in our DFT code (2 atoms): 186 s on 8 vCPUs (AMD EPYC).", "the molecule O₂ in each method, in our DFT code (2 atoms): 65 s on one H200.", "rough r²SCAN relaxations of a search, in our DFT code (156 atoms): 7 s on one H200.", "single points in r²SCAN, HSE06, DD-PBE0, HISS, with the search for lower states, in our DFT code (156 atoms): 102 s on one H100.", "single points in HSE06, with the search for lower states, in our DFT code (156 atoms): 33 s on one H100.", "r²SCAN relaxation and single point, in our DFT code (156 atoms): 11 s on one H200."]}